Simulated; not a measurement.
{"fragment": "Ti(cyclo[CCHCHCHCH])Cp", "formula": "TiC10H9", "abbreviations": {"Cp": "cyclopentadienyl, C5H5"}, "face": "Ti₅Si₃(0001)", "about": "Part of a network of reactions for the thermal atomic layer deposition of Ti5Si3 on itself. The slab was cut from the crystal at rev-vdW-DF2's lattice (a = 7.444, c = 5.105 Å), and is 7.7 Å thick, with its lowest 53% of atoms held and Si and Ti outermost. In rev-vdW-DF2 it had the lowest surface energy of 13 endings of 3 low-index faces that aren't polar, each in its smallest cell, at chemical potentials midway between those of the film's equilibria with its two neighbouring solids. It's a magnet in rev-vdW-DF2, with up to 0.3 μB on an atom, and the learned potentials that proposed its structures take no spin. In rev-vdW-DF2's tests of this slab with Cl, CO and an adatom, a finer k-mesh than the energies' moved an energy of adsorption by up to 0.005 eV (0.2%), and more held layers by 0.08 eV (3.8%), where the percentages are of those energies' mean size. The moments lie in the slab's held underside, and the calculated crystal has none. They vary by a few μB a cell with the method and the k-mesh, at little cost in energy. r²SCAN+rVV10 would make the clean slab a stronger magnet, and 10 meV an atom lower than without spin, but that state isn't used.", "method": "Plane-wave PAW DFT. rev-vdW-DF2 made the structures and vibrations, from starts that learned potentials proposed, and r²SCAN+rVV10, optB88-vdW and RPBE are single points on those structures. optB88-vdW is close kin to rev-vdW-DF2, so their agreement shows little, and RPBE has no dispersion, so it binds large fragments too weakly. A star marks what is adsorbed. Each fragment is alone in its cell on a clean face, where a film that grows is crowded and rough. Energies are electronic, with no zero-point energy unless they say so. The slab is Ti54Si36, with its lowest 48 atoms held, in a cell of 1.44 nm² by 25 Å, with a dipole correction. Its k-mesh is 2×2 shifted for structures and 2×2 shifted for energies, which are extrapolated from a Gaussian smearing of 0.2 eV. Each energy had a search for lower electronic states. rev-vdW-DF2's also tested for a magnet, and the other methods have spin only where it found one. Free molecules and solids were relaxed in rev-vdW-DF2 too, in cells and meshes of their own, and each method has one cutoff for them and the slab. Atoms count as bonded within 1.22 times the sum of their covalent radii plus 0.1 Å, and hollows of different stacking aren't told apart. Wavenumbers are with the slab held still, so by the reduced mass the stretch of a bond to one of its atoms is too low, by up to about half where that atom is much the lighter.", "search": "The learned potential PET-MAD relaxed 112 starts, which were made by docking it at random sites. It then tried 96 changes to the lowest. Another learned potential relaxed 144 more starts. DFT relaxed 4 of the proposed structures.", "known_errors": ["Against 9 binding energies of H, O and small molecules on Ru, Rh and Ir, derived from measurements, the mean absolute error was 0.33 eV (29% of the mean size) in rev-vdW-DF2, 0.49 (43%) in r²SCAN+rVV10, 0.33 (29%) in optB88-vdW and 0.29 (25%) in RPBE. In rev-vdW-DF2, all of them were too strong. RPBE's error is mostly that of NH₃ and two alkanes, which it binds too weakly or not at all. In rev-vdW-DF2, 7 differences between them of over 0.2 eV (0.61 on average) were 25% off, and 100% had the right sign. So rev-vdW-DF2 missed our pass mark (0.2 eV and 25%, with differences under 50% off and 85% right in sign). Trends between faces are barely tested. No measured case had a halogen, a precursor or a large ligand, or was on Mo or a compound.", "In all 26 whole reactions that were checked against tabulated enthalpies (of metal halides, carbonyls and RuO₄), all four methods put the way from the gaseous precursor to the film too far uphill, by a mean 1.6 to 1.9 eV a molecule (47% to 57% of the mean size). Their spread doesn't show this error, and how it's shared among the steps is unknown.", "A random 75 early fragments were searched again, about three times as hard and from another seed. In rev-vdW-DF2 that found a state over 0.1 eV lower (3% of a mean formation energy) in 6 of them, by at most 0.8 eV. The larger ones among them had had about 50 to 65 starts on PET-MAD, where later ones have 112."], "first_starts_that_became_something_else_on_PET-MAD": {"TiH(cyclo[CCCHCHCH])(Cp)*": 7, "Ti([CH]1[CH][CH][C]([CH]2[CH][CH][CH][CH]2)[CH]1)*": 4, "Ti(cyclo[CCCHCHCH])(Cp)* + H*": 3, "Ti(cyclo[CCHCHCHCH])* + (Cp)*": 1, "others": 2}, "formation_energy_eV": {"reaction": "Ti(solid) + 10 CH4(g) → Ti(cyclo[CCHCHCHCH])(Cp)* + 15.5 H2(g)", "rev-vdW-DF2": 7.32, "r²SCAN+rVV10": 8.65, "optB88-vdW": 7.41, "RPBE": 10.52, "range": "3.20 eV, 38% of their mean size (1.33 eV without RPBE)", "signs": "agree"}, "in_rev-vdW-DF2": {"bonded": "Ti to 3 Si and 4 Ti; C to 1 Si and 2 Ti; C to 1 Ti (×3); C to 2 Ti", "bonds_to_the_slab_Å": {"Ti1–Si(s)": [2.6, 2.67, 2.81], "Ti1–Ti(s)": [2.71, 3.14, 3.29, 3.39], "C12–Si(s)": [2.07], "C12–Ti(s)": [2.38, 2.44], "C13–Ti(s)": [2.35], "C15–Ti(s)": [2.37], "C17–Ti(s)": [2.38], "C19–Ti(s)": [2.29, 2.35]}, "own_bonds_Å": {"Ti1–C2": 2.36, "Ti1–C4": 2.36, "C2–C4": 1.43, "Ti1–C6": 2.37, "C4–C6": 1.41, "Ti1–C8": 2.37, "C6–C8": 1.43, "Ti1–C10": 2.39, "C2–C10": 1.42, "C8–C10": 1.42, "Ti1–C12": 2.46, "C12–C13": 1.46, "C13–C15": 1.42, "C15–C17": 1.42, "C12–C19": 1.49, "C17–C19": 1.44}, "bader_charge_e": "not given, as its basins were doubtful", "work_function_eV": {"clean": 4.54, "with_it": 3.99}, "d_band_centre_of_the_bonded_atoms_when_clean_eV": 1.0, "moment_of_the_cell_μB": {"clean": 1.9, "with_it": 0.71}, "largest_move_of_a_slab_atom_Å": 0.31, "wavenumbers_cm-1": "55 57 72 119 126 145 162 173 185 264 275 317 321 325 382 541 568 593 595 648 754 765 775 781 795 803 819 821 823 847 873 877 919 992 995 1005 1042 1044 1050 1061 1111 1116 1239 1240 1290 1347 1352 1362 1371 1410 1420 2796 3049 3103 3119 3130 3139 3140 3151 3155", "poses_and_their_eV_above_it_on_the_structures_mesh": [["Ti to 3 Si and 4 Ti; C to 1 Si and 2 Ti; C to 1 Ti (×3); C to 2 Ti", 0.0], ["Ti to 3 Si and 3 Ti; C to 1 Ti (×6); C to 3 Ti; C to 2 Ti", 0.1], ["Ti to 3 Si and 3 Ti; C to 1 Ti (×4); C to 2 Ti (×2)", 0.34], ["Ti to 3 Si and 3 Ti; C to 1 Ti (×3); C to 3 Ti; C to 1 Si and 2 Ti; H to 1 Ti", 0.44]], "structure_Å": "Ti1 0.00 0.00 1.40; C2 -0.33 -0.82 3.60; H3 -0.09 -1.85 3.84; C4 0.55 0.30 3.68; H5 1.59 0.27 4.00; C6 -0.16 1.46 3.27; H7 0.24 2.47 3.22; C8 -1.48 1.06 2.92; H9 -2.30 1.73 2.63; C10 -1.59 -0.34 3.15; H11 -2.49 -0.94 3.01; C12 2.34 -0.75 1.49; C13 2.76 -2.03 2.04; H14 2.10 -2.89 2.13; C15 4.12 -1.99 2.44; H16 4.68 -2.81 2.88; C17 4.62 -0.69 2.17; H18 5.57 -0.29 2.53; C19 3.57 0.09 1.57; H20 3.55 1.19 1.69; Ti(s) -0.27 0.14 -1.29; Ti(s) -2.35 1.88 -0.16; Ti(s) 2.49 0.97 -0.24; Ti(s) -0.80 -2.76 -0.20; Si(s) -2.34 -0.78 0.06; Si(s) 0.17 2.32 0.08; Si(s) 1.42 -1.43 -0.24; Ti(s) 4.02 -1.68 0.09"}, "doubts": ["Some of these results are doubtful; see the notes after them."], "notes_on_the_results": {"doubts": ["It has no spin in r²SCAN+rVV10, which would make the slab a stronger magnet. Its energy includes rev-vdW-DF2's change with spin less the clean slab's, of -0.04 eV.", "It had the program's warning on its electronic state: changed order, unconfirmed state.", "It has a ring that lies on the slab, and holds its Ti by only one carbon, so it's well on the way to splitting."]}, "run_times": ["a search for a fragment's poses with the learned potential PET-MAD (110 atoms): 1,314 s on 16 vCPUs (AMD EPYC).", "relaxations with a learned potential, and not DFT (110 atoms): 38 s on one shared H100.", "rev-vdW-DF2 relaxation of a slab, 5 runs (90 to 110 atoms): 491 to 1,728 s each on 16 vCPUs (AMD EPYC, Intel Xeon).", "rev-vdW-DF2 single point on a slab, with a search for lower electronic states, 6 runs (90 to 110 atoms): 28 to 3,835 s each on 16 vCPUs (AMD EPYC, Intel Xeon).", "r²SCAN+rVV10 single point on a slab, with a search for lower electronic states, 2 runs (90 to 110 atoms): 279 to 366 s each on 16 vCPUs (Intel Xeon).", "optB88-vdW single point on a slab, with a search for lower electronic states, 2 runs (90 to 110 atoms): 842 to 1,746 s each on 16 vCPUs (AMD EPYC, Intel Xeon).", "RPBE single point on a slab, with a search for lower electronic states, 2 runs (90 to 110 atoms): 990 to 1,398 s each on 16 vCPUs (AMD EPYC, Intel Xeon).", "rev-vdW-DF2 force constants of an adsorbate by finite differences in the DFT code, 4 runs (110 atoms): 1,598 to 3,472 s each on 16 vCPUs (AMD EPYC, Intel Xeon)."]}